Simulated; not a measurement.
{"step": "Zn(C2H5)2Cl* + WO2Cl* → WO2(C2H5)Cl* + Zn(C2H5)Cl*", "face": "W(110)", "about": "Part of a network of reactions for the thermal atomic layer deposition of W on itself. The slab was cut from the crystal at rev-vdW-DF2's lattice (a = 3.172 Å), and is 6.7 Å thick, with its lowest 50% of atoms held. In rev-vdW-DF2's tests of this slab with Cl, CO and an adatom, a finer k-mesh than the energies' moved an energy of adsorption by up to 0.04 eV (2.1%), a wider cell (where the site was the same) by 0.010 eV (0.5%), and more held layers by 0.02 eV (0.8%), where the percentages are of those energies' mean size.", "method": "Plane-wave PAW DFT in our DFT code. rev-vdW-DF2 made the structures and vibrations, from starts that learned potentials proposed, and r²SCAN+rVV10, optB88-vdW and RPBE are single points on those structures. optB88-vdW is close kin to rev-vdW-DF2, so their agreement shows little, and RPBE has no dispersion, so it binds large fragments too weakly. A star marks what is adsorbed. Each fragment is alone in its cell on a clean face, where a film that grows is crowded and rough. Energies are electronic, with no zero-point energy unless they say so. The slab is W100, with its lowest 50 atoms held, in a cell of 1.78 nm² by 27.5 Å, with a dipole correction. Its k-mesh is 2×2 shifted for structures and 3×3 shifted for energies, which are extrapolated from a Gaussian smearing of 0.2 eV. Each energy had a search for lower electronic states. rev-vdW-DF2's also tested for a magnet, and the other methods have spin only where it found one. Wavenumbers are with the slab held still, so by the reduced mass the stretch of a bond to one of its atoms is too low, by up to about half where that atom is much the lighter. Reactants and products are each at their lowest found, and apart, from runs that aren't among those timed here. Atoms count as bonded within 1.22 times the sum of their covalent radii plus 0.1 Å, and hollows of different stacking aren't told apart.", "search": "The learned potential PET-MAD began 36 scans and 80 guesses with the bonds half made, and refined the lowest. Another learned potential climbed from 32 copies of the lowest tops. DFT tried 2 of the lowest paths, and a lower one may exist. Moves between sites and conformers are taken to be faster than the step. One calculator jumped between all these structures, which is the likely cause of any warning on its trajectory's energy.", "known_errors": ["Against 15 barriers of small molecules on Ru, Rh, Ir and NiAl, derived from measurements (three are those of functionals that match molecular beams, one of them RPBE), the mean absolute error was 0.41 eV (46% of the mean size) in rev-vdW-DF2, 0.50 (55%) in r²SCAN+rVV10, 0.35 (39%) in optB88-vdW and 0.16 (18%) in RPBE. On average rev-vdW-DF2 put the 7 from the gas 0.56 eV (77%) too low, the 5 splittings on the surface 0.29 eV (31%) too low and the 3 recombinations 0.28 eV (22%) too high. In rev-vdW-DF2, 29 differences between them of over 0.2 eV (0.87 on average) were 58% off, and 86% had the right sign. So rev-vdW-DF2 missed our pass mark (0.2 eV and 25%, with differences under 50% off and 85% right in sign). RPBE met it. Trends between faces are barely tested. No measured case had a halogen, a precursor or a large ligand, or was on Mo or a silicide.", "In all 26 whole reactions that were checked against tabulated enthalpies (of metal halides, carbonyls and RuO₄), all four methods put the way from the gaseous precursor to the film too far uphill, by a mean 1.6 to 1.9 eV a molecule (47% to 57% of the mean size). Their spread doesn't show this error, and how it's shared among the steps is unknown.", "A random 162 steps were searched again on PET-MAD alone, about three times as hard and from another seed. In rev-vdW-DF2 its top was over 0.1 eV lower (about 14% of a typical barrier) in 24, and that much higher in 11. Only 10 of the lower ones were converged saddles that lead to the products, and those were at most 0.5 eV lower.", "As a test of the program alone, VASP made r²SCAN+rVV10 single points on the same structures for 1099 steps of smaller fragments without spin. Its barriers differed from our DFT code's by a mean 0.004 eV (0.6% of their mean size), and by at most 0.03."], "outcome": "On the lowest proposed path DFT couldn't converge this step's saddle, so the barrier is only an estimate, which may be too high or too low. The top is no stationary point: DFT relaxed it with its reacting coordinates held where PET-MAD's path was highest, and with springs on any other bond within the adsorbate that was about to part. Its distances from the slab were held too, as a first relaxation slid away from that point or was otherwise unsound. ", "in_rev-vdW-DF2": {"apart": {"Zn(C2H5)2Cl*": "C to 1 W; Cl to 1 W", "WO2Cl*": "W to 4 W; O to 1 W; O to 3 W", "WO2(C2H5)Cl*": "W to 4 W; Cl to 1 W; O to 1 W (×2)"}, "at_the_top": {"bonds_to_the_slab_Å": {"Cl16–W(s)": [2.38], "W17–W(s)": [2.48, 2.81, 3.03, 3.11], "O19–W(s)": [2.07, 2.38], "O20–W(s)": [2.08, 2.34]}, "own_bonds_Å": {"Zn1–C2": 1.96, "C2–C5": 1.53, "Zn1–C9": 1.97, "C9–C12": 1.53, "Zn1–Cl16": 2.61, "W17–Cl18": 2.28, "W17–O19": 1.89, "W17–O20": 1.89}, "bader_charge_e": -1.83, "bader_charges_e": {"Zn1": 0.78, "C2": -0.27, "C5": 0.05, "C9": -0.35, "C12": 0.03, "Cl16": -0.57, "W17": 1.39, "Cl18": -0.54, "O19": -1.08, "O20": -1.07}, "work_function_eV": {"clean": 5.04, "with_it": 4.9}, "d_band_centre_of_the_bonded_atoms_when_clean_eV": 0.01, "largest_move_of_a_slab_atom_Å": 0.13, "wavenumbers_cm-1": "9i 21 31 39 53 54 62 66 74 78 88 96 104 131 134 137 158 184 190 205 245 263 284 368 410 419 466 547 600 615 631 666 788 863 910 940 990 1001 1041 1155 1160 1218 1344 1354 1366 1406 1424 1429 1446 1452 2658 2738 2856 2919 2926 2959 2960 2974 2997 2998", "structure_Å": "Zn1 0.00 0.00 4.04; C2 0.06 1.09 5.67; H3 0.30 0.40 6.49; H4 -0.98 1.42 5.85; C5 1.02 2.28 5.67; H6 0.77 3.01 4.88; H7 0.99 2.83 6.63; H8 2.06 1.98 5.51; C9 -0.46 -1.51 2.86; H10 -1.18 -1.02 2.14; H11 0.50 -1.75 2.34; C12 -1.08 -2.72 3.54; H13 -0.38 -3.16 4.27; H14 -1.36 -3.53 2.83; H15 -2.00 -2.44 4.09; Cl16 1.70 1.24 2.49; W17 -3.12 1.93 2.09; Cl18 -3.45 0.58 3.90; O19 -3.68 3.71 1.81; O20 -1.28 2.14 1.74; W(s) 1.64 0.98 0.12; W(s) -3.94 0.90 -0.01; W(s) -4.85 3.59 0.10; W(s) -1.12 0.94 0.05; W(s) -2.07 3.58 0.07"}}, "notes": ["Zn(C2H5)Cl* has no energy, as it relaxed to Zn(C2H5)* + Cl*.", "Whatever has over nine atoms other than H is in a wider cell than the rest. Each energy is taken against its own cell's clean slab."], "run_times": ["a search for a fragment's poses with the learned potential PET-MAD (116 atoms): 999 s on 16 vCPUs (AMD EPYC).", "a search for a step's saddles with the learned potential PET-MAD (120 atoms): 3,674 s on 16 vCPUs (AMD EPYC).", "rev-vdW-DF2 search for a saddle and its ends in our DFT code, with the learned potential PET-MAD choosing the steps (120 atoms): 3,222 s on 16 vCPUs (Intel Xeon).", "rev-vdW-DF2 relaxation of a slab in our DFT code (100 atoms): 89 s on 16 vCPUs (AMD EPYC).", "rev-vdW-DF2 single point on a slab in our DFT code, with a search for lower electronic states, 2 runs (100 atoms): 181 to 1,308 s each on 16 vCPUs (AMD EPYC, Intel Xeon).", "r²SCAN+rVV10 single point on a slab in our DFT code, with a search for lower electronic states, 2 runs (100 to 120 atoms): 971 to 1,417 s each on 16 vCPUs (Intel Xeon).", "optB88-vdW single point on a slab in our DFT code, with a search for lower electronic states, 2 runs (100 to 120 atoms): 369 to 493 s each on 16 vCPUs (Intel Xeon).", "RPBE single point on a slab in our DFT code, with a search for lower electronic states, 2 runs (100 to 120 atoms): 161 to 173 s each on 16 vCPUs (AMD EPYC, Intel Xeon).", "searches for saddles and their ends with a learned potential, and not DFT (120 atoms): 34 s on one shared H100.", "rev-vdW-DF2 relaxation of a held top in our DFT code, with the learned potential PET-MAD choosing the steps (120 atoms): 523 s on 16 vCPUs (Intel Xeon).", "a run of our DFT code that needed more memory (120 atoms): 349 s on 16 vCPUs (AMD EPYC).", "rev-vdW-DF2 single point on a slab in our DFT code, with a search for lower electronic states (120 atoms): 564 s on 32 vCPUs (AMD EPYC).", "rev-vdW-DF2 force constants of an adsorbate by finite differences in our DFT code, 4 runs (120 atoms): 1,357 to 2,274 s each on 16 vCPUs (AMD EPYC)."]}